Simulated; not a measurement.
{"reaction": "ZnCl(NHEt) → ZnCl + NHEt", "what": "Loss of NHEt from chloro(ethylamido)zinc as a radical, in the gas", "ligands": {"NHEt": "ethylamido"}, "about": "Each species is calculated as one uncharged molecule in vacuum, in its lowest form found, whatever its form in a real solid, liquid or vapour. Molecules are chosen to fill series, and some have never been made.", "series": ["Loss of X from ZnClX as a radical, in the gas"], "method": {"program": "The DFT code, in Gaussian basis sets, with all electrons and scalar relativity (X2C).", "structures": "Shapes, conformers and spins were searched with the learned potential OrbMol-v2. The lowest few of each spin were then relaxed in PBE0-D3(BJ), which also gave the harmonic vibrations. That used x2c-TZVPPall on C and H, and the energies' basis on other atoms.", "energies": "Single points on those structures, each with a search for lower electronic states, in x2c-TZVPPall (quadruple zeta from K on) with added diffuse functions, and with no counterpoise correction. Open shells are unrestricted, and so is a singlet where that lowers it. Each species has the spin that is lowest in ωB97M-V, which is the main method. ωB97M(2) is a double hybrid.", "CCSD(T)": "On restricted Hartree–Fock orbitals, in x2c-TZVPPall, plus MP2's change on going to x2c-QZVPPall with added diffuse functions. Hf to Hg instead have cc-pwCVTZ-PP and cc-pwCVQZ-PP, with core potentials. The valence is correlated, with any shells just under it, and the rest is frozen. It isn't extrapolated to a complete basis.", "thermal_terms": "An ideal gas at 1 bar, of rigid rotors with PBE0-D3(BJ)'s unscaled harmonic vibrations. The entropy of modes under about 100 cm⁻¹ is damped by Grimme's formula. Only one conformer counts, so entropies and free energies of floppy molecules are rough. All the methods share these terms, and the spin–orbit shift.", "charges_and_bond_orders": "Intrinsic charges and spin populations come from the DFT code's own form of intrinsic atomic orbitals, and bond orders are Wiberg–Mayer indices in similar orbitals.", "spin_orbit_coupling": "Only degenerate radicals' first-order lowering is counted, from their PBE0 orbitals, or for a free atom from the DFT code's built-in PBE atom."}, "check_against_measurements": "This reaction counts as unchecked, as the check had too few cases like it. On 36 measured main-group bond enthalpies (nearly all to H, halogens or alkyls, and none of them to Ga or In), ωB97M-V is off by a mean of 10 kJ/mol (3.1%), and passes the marks that were set beforehand.", "check_of_the_search": "Of 139 random reactions that were searched again, with 2.5 times the effort and other random starts, 0 of 263 species and 2 of 32 saddles came out over 4 kJ/mol lower. The largest fall in a barrier was 41 kJ/mol (13%). The reaction enthalpies moved by a mean of 0.1 kJ/mol (0.04%). That leaves out 1 whose repeat hadn't ended.", "products_less_reactants": {"enthalpy_at_298_K_kJ_per_mol": {"ωB97M-V": 309.4, "PBE0-D3(BJ)": 294.4, "r²SCAN-D4": 290.9, "ωB97M(2)": 318.2, "CCSD(T)": 329.5}, "agreement": "The 5 values agree on its sign. They span 39 kJ/mol, or 12% of ωB97M-V's.", "its_parts_kJ_per_mol": {"ωB97M-V electronic energy": 319.8, "spin–orbit shift": 0.0, "PBE0-D3(BJ) zero-point energy": -11.8, "heating to 298 K": 1.3}, "PBE0-D3(BJ)_entropy_at_298_K_J_per_mol_K": 154, "ωB97M-V_Gibbs_energy_at_1_bar_kJ_per_mol": {"298 K": 264, "500 K": 231, "700 K": 198}, "D3(BJ)_dispersion's_part_of_PBE0's_value_kJ_per_mol": 7.5}, "the_broken_bond_in_PBE0-D3(BJ)": {"ligand": "NHEt", "distances_Å": {"Zn–N": 1.794}, "bond_order": 0.57, "relaxed_force_constant_N_per_m": 305, "ligand's_intrinsic_charge_e": -0.64, "ligand's_Bader_charge_e": -0.49, "electronic_energy_to_part_the_unrelaxed_fragments_kJ_per_mol": 311, "their_relaxation_afterwards_kJ_per_mol": {"the rest": -3, "the ligand": -5}}, "ceilings_on_the_rate": {"method": "A rough ceiling, as no path was searched: the equilibrium constant, times the rate at which the two products would rejoin if every collision of hard spheres 5 Å across did so, and at most kT/h. A barrier to rejoining, a change of spin or the need to line up makes the real rate lower, perhaps by powers of ten. It's the forward rate alone, in the high-pressure limit, so a small molecule at a reactor's pressure can be far slower, and a surface far faster. The rates aren't checked against measurements, and an error of 10 kJ/mol changes one 8-fold at 300 °C. The methods share their entropies, whose error can be tenfold too, and isn't in the spread.", "200 °C": {"log10_of_the_rate_per_s": {"ωB97M-V": -16.1, "PBE0-D3(BJ)": -14.5, "r²SCAN-D4": -14.1, "ωB97M(2)": -17.1, "CCSD(T)": -18.3}, "spread_across_methods_in_powers_of_ten": 4.3, "in_ωB97M-V": {"set_by": "the products' parting", "ΔH_kJ_per_mol": 308, "log10_of_the_prefactor_of_exp(−ΔH/RT)_per_s": 17.9}}, "300 °C": {"log10_of_the_rate_per_s": {"ωB97M-V": -10.1, "PBE0-D3(BJ)": -8.8, "r²SCAN-D4": -8.5, "ωB97M(2)": -10.9, "CCSD(T)": -12.0}, "spread_across_methods_in_powers_of_ten": 3.5, "in_ωB97M-V": {"set_by": "the products' parting", "ΔH_kJ_per_mol": 308, "log10_of_the_prefactor_of_exp(−ΔH/RT)_per_s": 17.9}}, "400 °C": {"log10_of_the_rate_per_s": {"ωB97M-V": -5.9, "PBE0-D3(BJ)": -4.8, "r²SCAN-D4": -4.5, "ωB97M(2)": -6.6, "CCSD(T)": -7.5}, "spread_across_methods_in_powers_of_ten": 3.0, "in_ωB97M-V": {"set_by": "the products' parting", "ΔH_kJ_per_mol": 307, "log10_of_the_prefactor_of_exp(−ΔH/RT)_per_s": 17.9}}}, "species": [{"species": "ZnCl(NHEt)", "name": "chloro(ethylamido)zinc", "formula": "C2H6ClNZn", "spin": "singlet", "starts_relaxed": {"by the learned potential": 32, "by DFT, until clearly higher": 3}, "in_PBE0-D3(BJ)": {"bonds_to_the_centre": [{"ligand": "Cl", "count": 1, "distances_Å": {"Zn–Cl": 2.076}, "bond_order": 0.48, "relaxed_force_constant_N_per_m": 258, "ligand's_intrinsic_charge_e": -0.69}, {"ligand": "NHEt", "count": 1, "distances_Å": {"Zn–N": 1.794}, "bond_order": 0.57, "relaxed_force_constant_N_per_m": 305, "ligand's_intrinsic_charge_e": -0.64}], "angles_degrees": {"Cl–Zn–N": [176]}, "centre's_charge_e": {"intrinsic": 1.33, "Bader": 1.08}, "dipole_moment_D": 2.63, "highest_filled_level_eV": -6.53, "orbital_gap_eV": 5.72, "zero_point_energy_kJ_per_mol": 218.2, "entropy_at_298_K_J_per_mol_K": 367, "strongest_harmonic_infrared_bands_[cm⁻¹,km/mol]": [[343, 51], [1159, 49], [1310, 68], [2984, 91], [3021, 40]], "atoms_Å": "Zn 0.000 0.000 0.000; Cl -1.063 1.663 0.644; C 1.423 -0.354 -2.656; C 1.703 -1.515 -1.728; N 0.823 -1.485 -0.579; H 2.062 -0.385 -3.540; H 1.612 0.602 -2.154; H 0.382 -0.368 -2.991; H 2.762 -1.487 -1.437; H 1.557 -2.452 -2.282; H 1.002 -2.226 0.079"}}, {"species": "ZnCl", "name": "zinc monochloride", "formula": "ClZn", "spin": "doublet", "⟨S²⟩_in_ωB97M-V": 0.753, "starts_relaxed": {"by the learned potential": 8, "by DFT, until clearly higher": 1}, "in_PBE0-D3(BJ)": {"bonds_to_the_centre": [{"ligand": "Cl", "count": 1, "distances_Å": {"Zn–Cl": 2.141}, "bond_order": 0.5, "relaxed_force_constant_N_per_m": 191, "ligand's_intrinsic_charge_e": -0.76}], "centre's_charge_e": {"intrinsic": 0.76, "Bader": 0.58}, "centre's_intrinsic_spin_population": 0.76, "dipole_moment_D": 2.68, "highest_filled_level_eV": -6.67, "orbital_gap_eV": 3.07, "zero_point_energy_kJ_per_mol": 2.2, "entropy_at_298_K_J_per_mol_K": 244, "strongest_harmonic_infrared_bands_[cm⁻¹,km/mol]": [[376, 42]], "atoms_Å": "Zn 0.000 0.000 0.000; Cl 0.016 0.738 2.009"}}, {"species": "NHEt", "name": "ethylaminyl radical", "formula": "C2H6N", "smiles": "CC[NH]", "spin": "doublet", "⟨S²⟩_in_ωB97M-V": 0.754}], "run_times": ["search over shapes, conformers and spins, with the learned potential OrbMol-v2, 3 runs (2 to 11 atoms): 15 to 45 s each on 4 vCPUs (AMD EPYC, Intel Xeon).", "PBE0-D3(BJ) relaxations and vibrations, in the DFT code, 3 runs (2 to 11 atoms): 14 to 229 s each on 4 vCPUs (AMD EPYC).", "single points in four functionals, with PBE0's charges and bond orders, in the DFT code, 3 runs (2 to 11 atoms): 10 to 93 s each on 4 vCPUs (AMD EPYC).", "CCSD(T) in a triple-zeta basis, and MP2 in a quadruple-zeta one, in the DFT code (11 atoms): 63 s on 16 vCPUs (AMD EPYC).", "CCSD(T) in a triple-zeta basis, and MP2 in a quadruple-zeta one, in the DFT code (2 atoms): 9 s on 4 vCPUs (AMD EPYC).", "CCSD(T) in a triple-zeta basis, and MP2 in a quadruple-zeta one, in the DFT code (9 atoms): 43 s on 8 vCPUs (AMD EPYC).", "PBE0-D3(BJ) single points of the two unrelaxed fragments, in the DFT code (2 atoms): 8 s on 4 vCPUs (AMD EPYC)."]}